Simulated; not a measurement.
{"formula": "Mg5(BO3)3F", "space_group": "Pnma", "property": "Bader charges", "method": {"name": "r²SCAN, with Bader's analysis of the density", "program": "our DFT code", "known_error": "In our tests on over 100 crystals, our DFT code's and VASP's mean charges of an element differed by 0.01 e in the median, and by about 0.3 e at most, in perchlorates, where our DFT code's match a calculation with all the electrons."}, "notes": ["A Bader charge is not an oxidation state: in a salt it's usually smaller, and in an alloy it also counts how the atoms share the space.", "Our own script averages the atoms' charges, and gives any maximum of the density on a bond between two like atoms of a non-metal or metalloid to those atoms.", "The remaining notes are on the crystal's structure and ground state.", "The gap in r²SCAN is typically 20 to 30% too narrow, by our tests."], "values": {"mean_charges_e": {"Mg": 1.77, "B": 2.42, "O": -1.69, "F": -0.92}, "mean_basin_volumes_Å3": {"Mg": 4.7, "B": 1.4, "O": 14.3, "F": 12.5}}, "structure": {"cell": {"a": 10.046, "b": 14.822, "c": 4.528}, "sites": [["Mg", "4c", 0.0808, 0.25, 0.0027], ["Mg", "8d", 0.1312, 0.0571, 0.4996], ["Mg", "8d", 0.1515, 0.6487, 0.4891], ["B", "4c", 0.2223, 0.25, 0.4538], ["B", "8d", 0.0743, 0.576, 0.0354], ["O", "4c", 0.2537, 0.25, 0.7486], ["O", "8d", 0.0079, 0.1352, 0.8112], ["O", "8d", 0.0542, 0.5546, 0.7431], ["O", "8d", 0.1845, 0.5455, 0.194], ["O", "8d", 0.2007, 0.171, 0.2975], ["F", "4c", 0.4427, 0.25, 0.1849]], "relaxed_in": "r²SCAN", "starting_structure": "a calculated one from the Materials Project"}, "ground_state": {"method": "r²SCAN", "program": "our DFT code", "energy_above_hull_meV_per_atom": 0, "magnetic_order": "none"}, "run_times": {"this_property": ["Our DFT code, r²SCAN single point with Bader charges (72 atoms, 60 k-points): 48 s on 16 vCPUs (AMD EPYC)."]}}